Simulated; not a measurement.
{"formula": "Ba2Ca2Ni3C5", "space_group": "C2/m", "property": "Bader charges", "method": {"name": "r²SCAN, with Bader's analysis of the density", "program": "our DFT code", "known_error": "In our tests on over 100 crystals, our DFT code's and VASP's mean charges of an element differed by 0.01 e in the median, and by about 0.3 e at most, in perchlorates, where our DFT code's match a calculation with all the electrons."}, "notes": ["Sites are numbered by element in the order of the structure's list, and are given only where an element's atoms differ by 0.05 e or more.", "A Bader charge is not an oxidation state: in a salt it's usually smaller, and in an alloy it also counts how the atoms share the space.", "Our own script averages the atoms' charges, and gives any maximum of the density on a bond between two like atoms of a non-metal or metalloid to those atoms.", "Electrons between the atoms, as in an electride, count as an atom's unless the density has a maximum there."], "structure": {"cell": {"a": 11.418, "b": 3.873, "c": 10.491, "beta": 111.72}, "sites": [["Ba", "4i", 0.0872, 0, 0.3879], ["Ca", "4i", 0.2624, 0, 0.853], ["Ni", "2a", 0, 0, 0], ["Ni", "4i", 0.4439, 0, 0.1399], ["C", "2b", 0, 0.5, 0], ["C", "4i", 0.3314, 0, 0.366], ["C", "4i", 0.3823, 0, 0.2748]], "relaxed_in": "r²SCAN", "starting_structure": "a calculated one, made by putting other elements into a structure from the Materials Project or the Crystallography Open Database and relaxing it with the learned potential PET-OMat"}, "values": {"mean_charges_e": {"Ba": 1.32, "Ca": 1.43, "Ni": -0.18, "C": -1.0}, "charges_of_unlike_sites_e": {"Ni1": -0.1, "Ni2": -0.21, "C1": -1.37, "C2": -0.81, "C3": -1.0}, "mean_basin_volumes_Å3": {"Ba": 26.5, "Ca": 14.3, "Ni": 19.1, "C": 15.3}}, "ground_state": {"method": "r²SCAN", "program": "our DFT code", "energy_above_hull_meV_per_atom": 9, "magnetic_order": "none"}, "run_times": {"this_property": ["Our DFT code, r²SCAN single point with Bader charges (12 atoms, 432 k-points): 20 s on 16 vCPUs (AMD EPYC)."]}}